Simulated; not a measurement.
{"material": "amorphous ScTaO₄ on SiGe", "family": "amorphous insulators on silicon, germanium and other cubic channels", "design": {"channel": "SiGe", "host": "Ta", "guest": "Sc", "share": 0.5, "nitrogen": 0}, "what": "one cell of amorphous ScTaO₄", "formula": "Sc17Ta17O68", "method": "Quenched from the melt with the learned potential PET-MAD, which also gave the vibrations, and relaxed with its cell in r²SCAN (our DFT code). The gap with vibrations is from one snapshot, so its difference from the gap at rest is noisy. A gap is at Γ. It passes over one filled level for every 20 anions, and up to as many empty ones that are spread over fewer than ten atoms. The optical permittivity is from r²SCAN in VASP.", "check_against_measurements": {"summary": "This method failed its check, against internal photoemission from one group on 12 channels and photoemission from seven groups on silicon. Between channels, a change in the insulator's conduction edge over the channel's valence edge was 0.68 eV off (root mean square), where 0.5 was allowed and predicting no change gives 0.70. A change of insulator was 0.69 eV off for electrons, against 0.64, and 0.87 for holes, against 0.92. Without silica, both were about twice as far off as predicting no change. Against internal photoemission, the conduction edges of insulators other than silica lay 0.5 eV too low on silicon, on average, and 0.5 eV too high on germanium. Barriers for holes were 0.7 eV too high on average, and Al₂O₃'s and HfO₂'s on silicon 0.9 to 2.3 eV too high. Nine of the alloy channels weren't compared, SiGe among them. The channel's gap, which the barrier for electrons subtracts, is unchecked, as are the density, the permittivity and the bonds.", "properties": {}}, "caveats": ["By our own rule, a cell is partly crystallised if its cations' strongest Bragg peak is over half a perfect crystal's. Glassy ones have 0.15 to 0.4 of it, and some lie between.", "The hybrid's gaps of these glasses can miss those of real films by about 2 eV either way. Silica's is 9.9 eV against a measured 8.9 (Afanas'ev and Stesmans, 2000)."], "quench_ps": 13.8, "partly_crystallised": false, "density_g_cm3": 5.57, "optical_permittivity_zz": 3.918, "gap_ev": {"r2scan": 3.809, "hse06": 4.885, "dielectric_dependent_pbe0": 5.704, "dielectric_dependent_pbe0_with_vibrations": 5.542}, "cations": {"Sc": {"anions_around": 5.647, "median_bond_angstrom": 2.088}, "Ta": {"anions_around": 5.588, "median_bond_angstrom": 1.976}}, "largest_force_left_ev_angstrom": 0.058, "structure_from_learned_potential": {"lattice_angstrom": [[11.371, 0.0, 0.0], [0.0, 11.371, 0.0], [0.0, 0.0, 11.371]], "sites_fractional": [["Sc", 0.9056, 0.7396, 0.8438], ["Sc", 0.0357, 0.4102, 0.14], ["O", 0.9402, 0.3283, 0.2484], ["O", 0.452, 0.759, 0.4755], ["Ta", 0.7482, 0.5128, 0.9925], ["O", 0.0654, 0.0125, 0.585], ["O", 0.3963, 0.8723, 0.2785], ["Ta", 0.8628, 0.2143, 0.6188], ["O", 0.2521, 0.7949, 0.097], ["O", 0.3758, 0.1343, 0.3839], ["Sc", 0.868, 0.2625, 0.9452], ["O", 0.1655, 0.2249, 0.3814], ["O", 0.7617, 0.6752, 0.917], ["Ta", 0.1169, 0.9524, 0.7364], ["Ta", 0.161, 0.3639, 0.5201], ["Sc", 0.0308, 0.431, 0.8046], ["O", 0.7611, 0.8323, 0.7428], ["O", 0.076, 0.7876, 0.2802], ["O", 0.556, 0.0619, 0.2338], ["O", 0.0352, 0.6276, 0.7883], ["Sc", 0.7955, 0.9865, 0.8394], ["O", 0.8592, 0.8403, 0.2032], ["O", 0.8962, 0.6467, 0.3303], ["O", 0.0017, 0.286, 0.5305], ["O", 0.7521, 0.1366, 0.9195], ["O", 0.2752, 0.0314, 0.6994], ["O", 0.0906, 0.9731, 0.1013], ["O", 0.13, 0.4714, 0.638], ["Sc", 0.6191, 0.7729, 0.8438], ["O", 0.394, 0.4121, 0.9915], ["Ta", 0.9417, 0.6977, 0.1787], ["Ta", 0.4476, 0.2732, 0.9242], ["O", 0.4161, 0.6314, 0.1635], ["Ta", 0.4731, 0.9998, 0.361], ["Ta", 0.9218, 0.0117, 0.1312], ["O", 0.8467, 0.576, 0.1126], ["O", 0.388, 0.9616, 0.5161], ["O", 0.9343, 0.2719, 0.7629], ["O", 0.1703, 0.3292, 0.8191], ["Ta", 0.2472, 0.1918, 0.7754], ["Ta", 0.2793, 0.2292, 0.2589], ["O", 0.7761, 0.0895, 0.1816], ["O", 0.2116, 0.2244, 0.6096], ["O", 0.409, 0.233, 0.7626], ["Ta", 0.4803, 0.3923, 0.4194], ["O", 0.0794, 0.686, 0.5036], ["O", 0.9775, 0.0397, 0.3014], ["O", 0.5345, 0.1861, 0.0242], ["O", 0.5098, 0.5538, 0.3827], ["O", 0.9734, 0.1584, 0.0525], ["Sc", 0.9761, 0.2119, 0.3597], ["O", 0.9694, 0.8994, 0.7888], ["Sc", 0.2126, 0.9157, 0.222], ["Ta", 0.4244, 0.5799, 0.0096], ["O", 0.987, 0.4088, 0.9708], ["O", 0.126, 0.4643, 0.3885], ["Ta", 0.1267, 0.6321, 0.3555], ["O", 0.7598, 0.3578, 0.041], ["O", 0.3951, 0.3476, 0.2718], ["Sc", 0.152, 0.1273, 0.0335], ["O", 0.7904, 0.4583, 0.8269], ["O", 0.6198, 0.5986, 0.7287], ["O", 0.7462, 0.3274, 0.6268], ["O", 0.0061, 0.7324, 0.0105], ["O", 0.6183, 0.0023, 0.447], ["O", 0.6079, 0.7557, 0.2802], ["O", 0.5709, 0.3642, 0.8365], ["Sc", 0.767, 0.7606, 0.3669], ["Ta", 0.3738, 0.824, 0.6155], ["Sc", 0.7225, 0.8982, 0.5826], ["O", 0.6392, 0.9287, 0.9264], ["O", 0.2002, 0.8306, 0.6377], ["O", 0.1871, 0.9624, 0.3887], ["O", 0.5944, 0.2802, 0.3899], ["O", 0.2561, 0.5944, 0.9552], ["O", 0.2824, 0.6606, 0.351], ["O", 0.8662, 0.9397, 0.9964], ["O", 0.1207, 0.0847, 0.8485], ["O", 0.2785, 0.0867, 0.1735], ["O", 0.5131, 0.8319, 0.6985], ["Sc", 0.0206, 0.9159, 0.4246], ["Sc", 0.2427, 0.0694, 0.5146], ["Sc", 0.5454, 0.632, 0.5688], ["Ta", 0.4566, 0.7079, 0.308], ["O", 0.1939, 0.8386, 0.855], ["O", 0.8493, 0.8823, 0.4659], ["O", 0.3442, 0.6583, 0.6397], ["O", 0.5914, 0.5344, 0.0274], ["O", 0.3043, 0.1797, 0.9462], ["O", 0.6813, 0.732, 0.5185], ["Sc", 0.6503, 0.0594, 0.0465], ["Sc", 0.6936, 0.1393, 0.3386], ["O", 0.8263, 0.1727, 0.4512], ["O", 0.8003, 0.0683, 0.6688], ["Sc", 0.1596, 0.6513, 0.6566], ["O", 0.1747, 0.2894, 0.1425], ["Ta", 0.6551, 0.4371, 0.7224], ["Ta", 0.1715, 0.7343, 0.9759], ["O", 0.0795, 0.582, 0.1888], ["O", 0.3317, 0.3798, 0.4954], ["O", 0.5541, 0.4459, 0.5751], ["O", 0.4701, 0.6988, 0.9135]]}, "structure_after_r2scan": {"lattice_angstrom": [[11.702, -0.448, 0.268], [-0.448, 11.27, 0.051], [0.268, 0.051, 11.162]], "sites_fractional": [["Sc", 0.8796, 0.7672, 0.9308], ["Sc", 0.0812, 0.4143, 0.1402], ["O", 0.9646, 0.3198, 0.2317], ["O", 0.4399, 0.7794, 0.4761], ["Ta", 0.721, 0.526, 0.9924], ["O", 0.0672, 0.9789, 0.5813], ["O", 0.3821, 0.8821, 0.2659], ["Ta", 0.8666, 0.2478, 0.6235], ["O", 0.2498, 0.8008, 0.0706], ["O", 0.3789, 0.1204, 0.3549], ["Sc", 0.8736, 0.2819, 0.977], ["O", 0.1794, 0.2125, 0.3779], ["O", 0.7152, 0.6997, 0.9347], ["Ta", 0.1104, 0.9011, 0.7253], ["Ta", 0.1878, 0.3478, 0.5207], ["Sc", 0.0786, 0.3988, 0.82], ["O", 0.7383, 0.8658, 0.7491], ["O", 0.0375, 0.7571, 0.3312], ["O", 0.5655, 0.0873, 0.2355], ["O", 0.1232, 0.5768, 0.8382], ["Sc", 0.7771, 0.0098, 0.8482], ["O", 0.8732, 0.8454, 0.2037], ["O", 0.8083, 0.6434, 0.3171], ["O", 0.019, 0.2864, 0.5396], ["O", 0.7541, 0.1553, 0.9389], ["O", 0.2836, 0.9904, 0.6909], ["O", 0.0859, 0.982, 0.106], ["O", 0.1796, 0.4434, 0.6531], ["Sc", 0.5987, 0.7896, 0.8467], ["O", 0.3752, 0.3981, 0.9549], ["Ta", 0.9242, 0.6857, 0.2071], ["Ta", 0.4446, 0.2651, 0.9001], ["O", 0.4306, 0.6454, 0.1619], ["Ta", 0.491, 0.9875, 0.3532], ["Ta", 0.9241, 0.0166, 0.1319], ["O", 0.8421, 0.6158, 0.0754], ["O", 0.3968, 0.9794, 0.5074], ["O", 0.9294, 0.298, 0.7749], ["O", 0.1649, 0.2578, 0.8466], ["Ta", 0.2554, 0.1458, 0.7632], ["Ta", 0.2974, 0.2245, 0.2505], ["O", 0.7816, 0.09, 0.1812], ["O", 0.212, 0.1967, 0.6052], ["O", 0.4063, 0.2182, 0.736], ["Ta", 0.4941, 0.4064, 0.4039], ["O", 0.0791, 0.6158, 0.535], ["O", 0.9715, 0.0525, 0.2987], ["O", 0.5301, 0.2015, 0.0112], ["O", 0.5029, 0.5786, 0.3771], ["O", 0.979, 0.155, 0.0381], ["Sc", 0.9892, 0.2203, 0.3607], ["O", 0.981, 0.8089, 0.7806], ["Sc", 0.2251, 0.9253, 0.1934], ["Ta", 0.4078, 0.5604, 0.0171], ["O", 0.0123, 0.4021, 0.985], ["O", 0.1564, 0.4467, 0.3847], ["Ta", 0.1224, 0.6169, 0.3775], ["O", 0.7635, 0.385, 0.0565], ["O", 0.4099, 0.3564, 0.258], ["Sc", 0.1564, 0.1368, 0.0193], ["O", 0.7675, 0.4927, 0.8316], ["O", 0.6093, 0.617, 0.724], ["O", 0.7662, 0.3689, 0.6204], ["O", 0.0246, 0.7305, 0.0312], ["O", 0.6281, 0.0208, 0.4453], ["O", 0.5787, 0.8312, 0.29], ["O", 0.5685, 0.3599, 0.8074], ["Sc", 0.7358, 0.7961, 0.3572], ["Ta", 0.37, 0.8454, 0.6233], ["Sc", 0.7144, 0.9216, 0.5843], ["O", 0.6271, 0.9466, 0.9421], ["O", 0.2005, 0.8054, 0.6042], ["O", 0.1742, 0.9577, 0.3631], ["O", 0.6067, 0.3046, 0.3753], ["O", 0.2381, 0.563, 0.0406], ["O", 0.2719, 0.677, 0.348], ["O", 0.8704, 0.9355, 0.9816], ["O", 0.1223, 0.0294, 0.8367], ["O", 0.2868, 0.092, 0.1477], ["O", 0.5038, 0.859, 0.7066], ["Sc", 0.0074, 0.9191, 0.4173], ["Sc", 0.245, 0.0554, 0.4863], ["Sc", 0.5266, 0.6471, 0.5702], ["Ta", 0.4366, 0.7242, 0.307], ["O", 0.2102, 0.7917, 0.8234], ["O", 0.8381, 0.8985, 0.4611], ["O", 0.3609, 0.6672, 0.6518], ["O", 0.5646, 0.5113, 0.0346], ["O", 0.3177, 0.1396, 0.9263], ["O", 0.6574, 0.7621, 0.5156], ["Sc", 0.637, 0.0808, 0.058], ["Sc", 0.7041, 0.162, 0.339], ["O", 0.832, 0.2021, 0.4519], ["O", 0.7993, 0.0983, 0.6758], ["Sc", 0.1901, 0.6341, 0.6785], ["O", 0.1956, 0.2852, 0.1354], ["Ta", 0.6554, 0.461, 0.7071], ["Ta", 0.1708, 0.7013, 0.9676], ["O", 0.0379, 0.5663, 0.2306], ["O", 0.3534, 0.3625, 0.4901], ["O", 0.5615, 0.4629, 0.5609], ["O", 0.4417, 0.6751, 0.9075]]}, "run_times": ["r²SCAN and HSE06 on the channel's crystal in our DFT code (8 atoms): 40 s on 16 vCPUs (AMD EPYC).", "melt, quench and vibrations of the glass with PET-MAD, 6 runs (102 atoms): 1,487 to 1,581 s each on 4 vCPUs (AMD EPYC).", "r²SCAN relaxation of the glass in our DFT code, 6 runs (102 atoms): 207 to 460 s each on 16 vCPUs (AMD EPYC).", "levels of the glass in our DFT code, once with HSE06 and twice with dielectric-dependent PBE0, 6 runs (102 atoms): 228 to 411 s each on 16 vCPUs (AMD EPYC).", "melt and quench of the insulator on the channel with PET-MAD, 10 runs (224 atoms): 568 to 1,535 s each on 16 vCPUs (AMD EPYC, Intel Xeon).", "r²SCAN relaxation of the stack in our DFT code, 10 runs (224 atoms): 166 to 635 s each on 16 vCPUs (AMD EPYC, Intel Xeon)."]}